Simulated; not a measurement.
{"formula": "Ra2FeWO6", "space_group": "I4/mmm", "property": "magnetic ground state among collinear orders", "method": {"name": "r²SCAN+U (U = 2.5 eV on Fe and 3 eV on W)", "program": "dft", "known_error": "On oxides and halides with a U in our tests, it told rightly whether a magnet has a net moment or is an antiferromagnet in 158 of 184, missed measured ordered moments by 0.3 μB on average, and gave an order to 10 of 11 that really have none."}, "notes": ["The moments are spins alone, and a site's is that within a sphere whose radius is about 0.4 of its atom's shortest bond.", "A label such as O1 counts that element's sites, in the structure's order.", "The values with spin–orbit coupling rest on a further run, with no atom moved and the spins started along c. All the others leave it out.", "Nearly all the compounds of Ra from which the hull is built are copies of like elements' compounds, so a missing competing phase is likelier than usual.", "In our tests on oxides, the gap in r²SCAN with a U missed measured ones by 0.5 eV on average, and was about as often too wide as too narrow."], "caution": "Some of these results are doubtful; see the notes after them.", "structure": {"cell": {"a": 5.954, "c": 8.046}, "sites": [["Ra", "4d", 0, 0.5, 0.25], ["Fe", "2a", 0, 0, 0], ["W", "2b", 0, 0, 0.5], ["O", "4e", 0, 0, 0.2576], ["O", "8h", 0.2708, 0.2708, 0]], "relaxed_in": "r²SCAN+U (U = 2.5 eV on Fe and 3 eV on W)", "starting_structure": "a guess, made by putting other elements into another crystal's structure, with its cell estimated from like compounds, by learned potentials and a fit to DFT's volumes"}, "values": {"magnetic_order": "antiferromagnetic", "kind_of_order_is_decided_in_this_method": true, "net_moment_μB_per_formula_unit": 0.0, "site_moments_μB": {"Fe": [3.46, -3.46], "O1": [0.03, -0.03]}, "with_spin_orbit": {"sizes_of_spin_moments_μB": {"Fe": 3.45}}, "without_it_on_the_same_k_points": {"sizes_of_spin_moments_μB": {"Fe": 3.46}}, "list_of_orders": [{"order": "the ground state's order (spins opposed in half of the Fe–Fe pairs at 5.82 Å and half at 5.95 Å)", "energy_meV_per_magnetic_atom": -6.6}, {"order": "spins opposed in all of the Fe–Fe pairs at 5.82 Å and none at 5.95 Å", "energy_meV_per_magnetic_atom": -3.2}, {"order": "spins opposed in half of the Fe–Fe pairs at 5.82 Å and all at 5.95 Å", "energy_meV_per_magnetic_atom": -2.6}, {"order": "parallel spins", "energy_meV_per_magnetic_atom": 0}]}, "ground_state": {"method": "r²SCAN+U", "program": "dft", "energy_above_hull_meV_per_atom": 0}, "notes_on_the_results": {"notes": ["By their coarse meshes of k-points, the list's energies can be several meV off.", "The lowest calculated mixture of competing phases rests on the fitted energy of Fe, with which that metal's compounds are usually off by 0.1 eV for each of its atoms, and seldom by over 0.3. Alloys and other metal-rich compounds of Fe are left out in r²SCAN+U, and one of them might lower the mixture.", "Spins are opposed in half of the Fe–Fe pairs at 5.82 Å and in half at 5.95 Å. The spins form alternating (101) layers, 4.8 Å apart.", "This is the lowest state found from five collinear starts. The list's distances and energies, per Fe, are from rougher runs with fewer k-points, on the structure relaxed from parallel spins. With the full k-points, and relaxed only where that promised a gain, this state lies 6.5 meV per Fe below parallel spins. Relaxing this order promised next to no gain, so its structure is the one to which the parallel start relaxed. The list leaves out the state without moments, which lies at +2179.", "The electrons with a U may settle in several states, and this is the lowest that a search found in this cell."]}}